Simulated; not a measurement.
{"formula": "La3Pt7Au2", "space_group": "R-3m", "property": "Mössbauer parameters", "of": {"nucleus": "197Au"}, "method": {"name": "r²SCAN", "program": "dft", "known_error": "Those of linear gold(I) were 11 to 38% too small, and those of square-planar gold(III) up to 1.9 mm/s off, most of all where the measured one is near zero."}, "notes": ["Spin–orbit coupling is left out, which can move the gradients at and beside Pt and Au. In our tests it moved some heavy elements' by next to nothing, and Bi's in Bi₂Se₃ by over half.", "The line was fitted to shifts from −1.47 to +2.45 mm/s, so one outside that range may be further off."], "structure": {"cell": {"a": 5.522, "c": 26.955}, "sites": [["La", "3a", 0, 0, 0], ["La", "6c", 0, 0, 0.1395], ["Pt", "3b", 0, 0, 0.5], ["Pt", "18h", 0.1651, 0.8349, 0.248], ["Au", "6c", 0, 0, 0.3333]], "relaxed_in": "r²SCAN", "starting_structure": "a calculated one from the Alexandria database"}, "values": {"sites": {"Au": {"isomer_shift_mm_per_s": null, "quadrupole_splitting_mm_per_s": -2.84, "Vzz_1e21_V_per_m2": -26.8, "asymmetry": 0, "Vzz_axis": "along c"}}}, "ground_state": {"method": "r²SCAN", "program": "dft", "energy_above_hull_meV_per_atom": 31, "magnetic_order": "none"}, "notes_on_the_results": {"notes": ["The parameters are for atoms at rest. Velocities are for the γ ray of 77.3 keV. The splitting has the sign of eQVzz, for the ground level's tabulated quadrupole moment Q of +547 mb (Stone, IAEA, INDC(NDS)-0833, 2021).", "At Au the isomer shift comes out as +3.04 mm/s.", "By Löwdin's projections in the DFT code, Au's d orbitals hold 9.62 electrons, and dxy + dx²−y² − (dxz + dyz)/2 − dz² is +0.03, with z along the axis of Vzz. These counts move charge from anions to cations, so they compare only between sites with like neighbours, and to about 0.03 electron. A positive imbalance makes Vzz more positive, but uneven p orbitals, which aren't counted, often outweigh it.", "The isomer shift is against a source in Pt, from the density at the nucleus by a straight line that is fitted to the measured shifts of 12 sites. It misses those by nearly a fifth of their range, so the shift isn't given as a value."]}, "run_times": {"this_property": ["r²SCAN single point with electric field gradients (12 atoms, 864 k-points): 60 s on 4 vCPUs (Intel Xeon).", "r²SCAN single point with electric field gradients on a coarser k-mesh as a check (12 atoms, 392 k-points): 32 s on 4 vCPUs (Intel Xeon).", "r²SCAN single point (12 atoms, 392 k-points): 35 s on 4 vCPUs (AMD EPYC).", "Together these used 8.5 vCPU-minutes."]}}